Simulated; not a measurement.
{"property": "capture of carriers at a defect's level", "host": "silicon", "formula": "Si", "space_group": "Fd-3m", "defect": "Al on a site of Si next to In on a site of Si", "symbol": "Al_Si–In_Si", "level": "(0/-1)", "series": ["Capture at the levels of Al_Si–In_Si in silicon", "Capture at the (0/-1) level of Al_Si in silicon, alone and with a neighbouring defect", "Capture at the (0/-1) level of In_Si in silicon, alone and with a neighbouring defect"], "method": "Every value is calculated by DFT, and not measured, in our plane-wave PAW DFT code. Each is under its method's name: the screened hybrid HSE06; DD-r²SCAN, which is r²SCAN with a share of 1/ε∞ = 0.089 of unscreened exact exchange; the middle-range hybrid HISS; or plain r²SCAN, whose gap is too narrow. The cell has 216 sites, on r²SCAN's lattice, with a shifted 2×2×2 k-mesh and smooth cutoffs centred on 300 eV (HSE06 and HISS) and 360 eV (DD-r²SCAN and r²SCAN). Each charge's start came from a search of many sites, shapes and spins in r²SCAN and HSE06, on an earlier build. HSE06 relaxed those starts. To find two states that a downhill path joins, one charge's structure is then given the other charge and relaxed. Each method relaxed both states at those spins, and followed each along the line through the minima, with closed shells kept unpolarised. Lower electronic states were searched for at both minima's structures, and not at the other points. The points take a looser SCF tolerance than the default, which moved a test's energy by under 0.2 meV. Where the carrier leaves its orbital on the defect, the difference of the two curves is extended as a straight line. Levels have Kumagai and Oba's correction (Phys. Rev. B 89, 195205), and count from that method's own band edges. Cross-sections follow Alkauskas, Yan and Van de Walle (Phys. Rev. B 90, 075202), on each method's anharmonic curves. All take HSE06's electron–phonon coupling with the bands within 26 meV of the edge, uncorrected for the cell's charge, and a point charge's Sommerfeld factor at HSE06's harmonic mean mass. That analysis is by our own code. There is no spin–orbit coupling, dispersion term, vibrational entropy or narrowing of the gap by vibrations.", "lab_check": {"result": "This kind missed most of the marks that were set before it was compared with measurements. Only its levels passed. The figures are HSE06's, mostly for Si, Ge and GaN, and no gate oxide or silicon nitride was checked.", "levels": "Passed in HSE06 and DD-r²SCAN, and missed in the other two. 55 of 57 were found, and missed by 0.13 eV on average (10% of the gap), and by up to 0.67. DD-r²SCAN's missed by 0.13, HISS's by 0.18 and r²SCAN's by 0.28. Differences within a host missed by 0.14 eV, which is 90% of their mean size, though those over 0.2 eV had the right sign in 93% of pairs. The only three in oxides (Ga₂O₃ and ZnO) were all about 0.4 eV too shallow (34 to 71% of their depth). HSE06's gaps of GaN and AlN are 8% too narrow, and the other hybrids' 5 to 16% too wide. Oxides' gaps may be further off.", "relaxation_energies": "Missed. 20 were too large by 0.17 eV on average (53% of the measured mean), as an offset and not a factor, and the other hybrids' were larger still. In GaN about 0.07 eV of that comes from how the measured ones are defined. Changes within a host were good to 28%, and those over 0.1 eV had the right sign in 96% of pairs. Ten phonon energies were 37% too low, largely as they leave out the ions beyond the cell.", "light": "Missed. All 16 energies were too low, by 0.45 eV on average (17%; DD-r²SCAN's missed by 12% and HISS's by 11%) and by up to 1.3 in ZnO, though changes over 0.2 eV within a host all had the right sign. Ten widths in GaN were within 11% on average, but their order was unreliable.", "cross_sections": "Missed badly. 30 of 44 got a value. The 16 that release under three times their relaxation energy were off by a median factor of 10, and by up to 10⁵. The other 14 were off by a median factor of about 6,000, and by up to 10¹⁰ or more, nearly all too low, as were all 7 at attractive centres.", "barriers": "Missed. The cross-sections' own had a value for only 11, which missed by 0.02 eV on average, or as much as their size. Of the 16 classical barriers on the curves, 8 were under 0.1 eV, and the rest were 0.12 to 2.3 eV. So a high barrier or a small cross-section here doesn't show that the real capture is slow."}, "known_error": "A random sample, of 69 levels of 25 defects, was repeated in HSE06 in a cell about twice as large, at one k-point. In gaps over 2 eV the levels moved by 0.3% of the gap on average, the relaxation energies by 1.5% of their mean and the barriers by 5% of theirs. In narrower gaps those were 1.3%, 7% and 27%, the last mostly in a few cases. Cross-sections typically moved under twofold, but at worst by over 10⁵ (in Ge). By the later, fuller set of those repeats, about one in nine distances between the minima, and one in seven Huang–Rhys factors, moved by 10% or more. Searching 26 crossings in all coordinates changed their barriers by about 20% of their mean, and lowered 5 by over 0.1 eV. In a small cell, VASP's HSE06 repeated 172 sums of the two relaxation energies to 0.3% of their mean in the wider gaps, and to 0.5% in the narrower. In one more it ended in another electronic state, and was 55% higher. A barrier that rests on an extended curve is rough. Searching 61 defects again, with three times the random moves, found a lower state at 7 of their 183 stable charges (4%).", "definitions": "Q is the mass-weighted distance along the straight line from the higher charge's minimum (x = 0) to the lower's (x = 1). A charge's relaxation energy is its energy at the other's structure above its own minimum. Its phonon energy is from the cell's curvature along Q about that minimum, and its Huang–Rhys factor counts the phonons in its relaxation. A barrier on the curves is the least classical energy at which the two states meet, with the carrier at its band's edge. Tunnelling or a crossing off the line can make a real activation energy far lower, and a repulsive centre's field adds to it. Marcus's is (released − λ)²/4λ, for the mean relaxation energy λ, where the two are within twofold. A capture is inverted if it releases more than the final charge's relaxation energy. Light's energies are vertical ones, between the level and that band's edge. They're given where they lie in the gap and both charges keep the carrier on the defect, and don't show that it glows. A width is at half height, for a Gaussian. It takes one vibration along the line for all those in the cell, and so is narrower than they would give wherever soft and stiff ones both take part. A cross-section is for direct capture by many phonons alone, into one final structure, and is the coefficient over √(3kT/m), with the density-of-states mass. It leaves out capture through excited or hydrogen-like states, other vibrations, Auger capture and light, so a real one can be far larger. The carrier is taken to be in its band, though many oxides trap holes by themselves. A host's atom between the sites, with an empty site beside it, has sometimes just swung aside by about 1 Å, with its bonds whole. A small v is a vacancy.", "notes_with_values_in_HSE06_unless_they_name_another_method": ["Some of these results are doubtful; see the notes after them."], "band_gap_eV": {"HSE06": 1.14, "DD-r²SCAN": 1.15, "HISS": 1.42, "r²SCAN": 0.77}, "level_above_valence_band_eV": {"HSE06": 0.64, "DD-r²SCAN": 0.56, "HISS": 0.78, "r²SCAN": 0.39}, "distance_between_the_minima_u½Å": {"HSE06": 1.98, "DD-r²SCAN": 1.79, "HISS": 2.2, "r²SCAN": 1.55}, "longest_move_of_an_atom_Å": {"HSE06": 0.18, "DD-r²SCAN": 0.15, "HISS": 0.2, "r²SCAN": 0.13}, "states": [{"charge": 0, "net_spin_μB": 0, "structure_in_HSE06": "One Al lies 0.41 Å from a 4-fold site of Si, with 3 Si at 2.39 Å and 1 In at 3.03 Å. One In lies on a 4-fold site of Si, with 3 Si at 2.50 Å and 1 Al at 3.03 Å. Those two atoms are 3.03 Å apart.", "relaxation_energy_eV": {"HSE06": 0.19, "DD-r²SCAN": 0.16, "HISS": 0.24, "r²SCAN": 0.13}, "phonon_energy_meV": {"HSE06": 20, "DD-r²SCAN": 20, "HISS": 19, "r²SCAN": 20}, "Huang_Rhys_factor": {"HSE06": 10.0, "DD-r²SCAN": 8.3, "HISS": 13.0, "r²SCAN": 6.2}}, {"charge": -1, "net_spin_μB": 1, "structure_in_HSE06": "One Al lies on a 4-fold site of Si, with 3 Si at 2.40 Å and 1 In at 2.71 Å. One In lies on a 4-fold site of Si, with 3 Si at 2.51 Å and 1 Al at 2.71 Å. Those two atoms are 2.71 Å apart.", "relaxation_energy_eV": {"HSE06": 0.25, "DD-r²SCAN": 0.22, "HISS": 0.31, "r²SCAN": 0.17}, "phonon_energy_meV": {"HSE06": 26, "DD-r²SCAN": 26, "HISS": 26, "r²SCAN": 26}, "Huang_Rhys_factor": {"HSE06": 9.8, "DD-r²SCAN": 8.5, "HISS": 12.0, "r²SCAN": 6.6}}], "electron_capture": {"reaction": "Al_Si–In_Si(0) + e⁻ → Al_Si–In_Si(-1)", "centre": "neutral", "energy_released_eV": {"HSE06": 0.5, "DD-r²SCAN": 0.59, "HISS": 0.64, "r²SCAN": 0.38}, "barrier_rests_on_an_extended_curve_in": "HSE06, DD-r²SCAN and HISS", "barrier_on_the_curves_eV": {"HSE06": 0.05, "DD-r²SCAN": 0.14, "HISS": 0.07, "r²SCAN": 0.05}, "Marcus's_barrier_eV": {"HSE06": 0.09, "DD-r²SCAN": 0.21, "HISS": 0.12, "r²SCAN": 0.09}, "emitted_light_eV": {"HSE06": 0.25, "DD-r²SCAN": 0.37, "HISS": 0.33, "r²SCAN": 0.21}, "its_width_at_0_K_eV": {"HSE06": 0.18, "DD-r²SCAN": 0.17, "HISS": 0.19, "r²SCAN": 0.16}, "absorbed_light_that_frees_the_carrier_eV": {"HSE06": 0.7, "DD-r²SCAN": 0.76, "HISS": 0.88, "r²SCAN": 0.51}, "direct_multiphonon_cross_section_at_300_K_cm²": {"HSE06": 3.8e-17, "DD-r²SCAN": 3.5e-18, "HISS": 2.1e-17, "r²SCAN": 3.3e-17}, "its_range_among_the_hybrids_in_decades": 1.0, "in_HSE06": {"coupling_eV_per_u½Å": 0.0021, "coupling_taken_at": "Al_Si–In_Si(-1)", "Sommerfeld_factor_at_300_K": 1.0, "coefficient_at_300_K_cm³_per_s": 8e-10, "cross_section_cm²": {"150 K": 1.9e-17, "450 K": 4.8e-17}, "its_activation_energy_near_300_K_eV": 0.02}}, "hole_capture": {"reaction": "Al_Si–In_Si(-1) + h⁺ → Al_Si–In_Si(0)", "centre": "attractive", "energy_released_eV": {"HSE06": 0.64, "DD-r²SCAN": 0.56, "HISS": 0.78, "r²SCAN": 0.39}, "barrier_rests_on_an_extended_curve_in": "HSE06, DD-r²SCAN, HISS and r²SCAN", "barrier_on_the_curves_eV": {"HSE06": "0.5 to over 2.5, by where the extension begins", "DD-r²SCAN": "0.4 to over 2.5, by where the extension begins", "HISS": 1.2, "r²SCAN": "0.2 to 2.5, by where the extension begins"}, "Marcus's_barrier_eV": {"HSE06": 0.19, "DD-r²SCAN": 0.17, "HISS": 0.22, "r²SCAN": 0.1}, "emitted_light_eV": {"HSE06": 0.44, "DD-r²SCAN": 0.39, "HISS": 0.53, "r²SCAN": 0.26}, "its_width_at_0_K_eV": {"HSE06": 0.14, "DD-r²SCAN": 0.13, "HISS": 0.16, "r²SCAN": 0.11}, "absorbed_light_that_frees_the_carrier_eV": {"HSE06": 0.89, "DD-r²SCAN": 0.78, "HISS": 1.09, "r²SCAN": 0.56}, "doubts_on_the_cross_section": "An attractive centre often captures much faster through its hydrogen-like states.", "direct_multiphonon_cross_section_at_300_K_cm²": {"HISS": 7.9e-20}, "in_HSE06": {"coupling_eV_per_u½Å": 0.025, "coupling_taken_at": "Al_Si–In_Si(0)", "Sommerfeld_factor_at_300_K": 6.9}}, "agreement_between_methods": {"the_level_lies": {"in the gap's upper half": "HSE06, HISS and r²SCAN", "in the gap's lower half": "DD-r²SCAN"}, "the_electron's_capture_is": {"inverted": "HSE06, DD-r²SCAN, HISS and r²SCAN"}, "the_hole's_capture_is": {"inverted": "HSE06, DD-r²SCAN, HISS and r²SCAN"}, "range_of_λ_among_the_hybrids_as_percent_of_its_mean": 36}, "atoms_in_HSE06": {"orbital_that_takes_the_carrier": "By Löwdin's projections at x = 0.5 and one k-point, which can make like atoms differ, it has 26% on In1 (mostly p) and 25% on Al1 (mostly p), and 8% on the half of the atoms that is furthest from the defect.", "bonds_and_near_distances_that_change_most_Å_from_0_to_-1": ["Al1–In1 3.026 → 2.712", "Si1–Si7 2.376 → 2.349", "Si8–Si2 2.376 → 2.349", "Si9–Si3 2.375 → 2.349", "Si11–Si4 2.367 → 2.343", "Si5–Si10 2.367 → 2.343"], "columns": "atom | place at x = 0, in Å from the defect's middle | move to x = 1, in Å | moments at x = 0 and 1, in μB", "nearest_atoms": ["Al1 | -0.87 0.87 0.87 | 0.10 -0.10 -0.10 | 0.00 0.21", "In1 | 0.87 -0.87 -0.87 | -0.08 0.08 0.08 | 0.00 0.26", "Si1 | 0.86 2.04 2.04 | -0.05 0.01 0.01 | 0.00 0.03", "Si2 | -2.04 2.04 -0.86 | -0.01 0.01 0.05 | 0.00 0.03", "Si3 | -2.04 -0.86 2.04 | -0.01 0.05 0.01 | 0.00 0.03", "Si4 | 2.17 0.83 -2.17 | 0.01 -0.05 -0.01 | 0.00 0.03", "Si5 | 2.17 -2.17 0.83 | 0.01 -0.01 -0.05 | 0.00 0.03", "Si6 | -0.83 -2.17 -2.17 | 0.05 -0.01 -0.01 | 0.00 0.03", "Si7 | -0.61 3.36 3.36 | 0.00 0.01 0.01 | 0.00 0.03", "Si8 | -3.36 3.36 0.61 | -0.01 0.01 0.00 | 0.00 0.03", "Si9 | -3.36 0.61 3.36 | -0.01 0.00 0.01 | 0.00 0.03", "Si10 | 3.45 -3.45 -0.69 | 0.01 -0.01 0.00 | 0.00 0.03", "Si11 | 3.45 -0.69 -3.45 | 0.01 0.00 -0.01 | 0.00 0.03"]}, "curves_in_HSE06": {"columns": "x | Q in u½Å | the cell's energy in eV above its own minimum, of Al_Si–In_Si(0) | of Al_Si–In_Si(-1). Brackets mark a point that the curve leaves out, as one charge's electrons are changing their state there or before it, and a dash one that wasn't obtained.", "points": ["-3.85 | -7.64 | 2.603 | –", "-2.85 | -5.64 | 1.407 | –", "-1.86 | -3.69 | 0.599 | (1.296)", "-0.87 | -1.72 | 0.132 | (0.731)", "0.00 | 0.00 | 0.000 | 0.254", "0.25 | 0.50 | 0.011 | 0.151", "0.50 | 0.99 | 0.046 | 0.071", "0.75 | 1.49 | 0.106 | 0.019", "1.00 | 1.98 | 0.195 | 0.000", "1.70 | 3.36 | 0.633 | 0.181", "2.23 | 4.42 | (1.214) | 0.655", "2.71 | 5.36 | (2.011) | 1.459", "3.14 | 6.23 | – | 2.607"]}, "host_crystal": {"primitive_cell_Å": ["0.0000 2.7221 -2.7221", "-2.7221 -2.7221 0.0000", "0.0000 2.7221 2.7221"], "supercell_matrix": [[-3, -6, -3], [-3, 0, 3], [-3, 0, -3]], "nearest_image_Å": 16.3, "means_over_directions_in_HSE06": {"optical_permittivity": 11.22, "static_permittivity": 11.2}, "masses_of_one_band_and_valley_in_HSE06": {"electron": {"density_of_states": 0.32, "harmonic_mean": 0.26}, "hole": {"density_of_states": 0.57, "harmonic_mean": 0.22}}}, "notes_on_the_results": {"notes_with_values_in_HSE06_unless_they_name_another_method": ["In HSE06, DD-r²SCAN and r²SCAN the range of the hole's barrier includes an extension from a point at which two orbitals seem to mix, which tends to be too high."]}, "run_times": ["HSE06 relaxation and search for lower electronic states in our DFT code, 3 runs (216 atoms): 27 to 33 s each on one H100.", "HSE06 in our DFT code: both charges' relaxations, the points of both curves, and the searches for lower electronic states (216 atoms): 293 s on one H100.", "HSE06 relaxation of the perfect supercell, and band edges in the primitive cell, in our DFT code (216 atoms): 23 s on one H200.", "HSE06 electron–phonon couplings with the band edges in our DFT code (216 atoms): 226 s on one H100.", "DD-r²SCAN in our DFT code: both charges' relaxations, the points of both curves, and the searches for lower electronic states (216 atoms): 439 s on one H100.", "DD-r²SCAN relaxation of the perfect supercell, and band edges in the primitive cell, in our DFT code (216 atoms): 19 s on one H200.", "HISS in our DFT code: both charges' relaxations, the points of both curves, and the searches for lower electronic states (216 atoms): 271 s on one H100.", "HISS relaxation of the perfect supercell, and band edges in the primitive cell, in our DFT code (216 atoms): 29 s on one H100.", "r²SCAN in our DFT code: both charges' relaxations, the points of both curves, and the searches for lower electronic states (216 atoms): 2,529 s on 32 vCPUs (AMD EPYC 9755).", "r²SCAN relaxation of the perfect supercell, and band edges in the primitive cell, in our DFT code (216 atoms): 34 s on 32 vCPUs (AMD EPYC)."]}